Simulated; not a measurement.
{"formula": "K4Ce3ScS8", "space_group": "R-3m", "property": "refractive index and optical absorption", "method": {"name": "r²SCAN+rVV10 by independent particles, moved to HSE06's gap, without excitons, local fields, phonons or spin–orbit coupling", "program": "dft", "known_error": "We have no test on magnets, and in our tests on 54 other crystals with direct gaps over 1.2 eV, it missed the refractive index measured below the gap by 3% on average."}, "notes": ["Spin–orbit coupling, which is left out, splits a partly filled f shell, and may change the gap and this spectrum markedly.", "The onsets share the error of HSE06's gap. We have no test on such magnets, and in our tests on 44 magnetic insulators of 3d metals HSE06 missed the measured gap by 0.7 eV on average.", "The remaining notes are on the crystal's structure and ground state.", "r²SCAN leaves the 4f electron of trivalent Ce at the Fermi level, which can make an insulator a metal. A partly filled 4f shell has several states in r²SCAN, and a calculation can end in one that is up to 0.1 eV per atom above the lowest.", "Beside the open 4f shell of trivalent Ce, Eu or Yb, the gap in r²SCAN+rVV10 usually opens at the 4f levels, and was 4 to 8 times too narrow in our tests on five oxides.", "r²SCAN+rVV10 can choose the wrong magnetic order, or give one to a crystal that really has none."], "caution": "Some of these results are doubtful; see the notes after them.", "values": {"refractive_index_at_long_wavelengths": 2.04, "electronic_permittivity": 4.15, "refractive_index_at_589_nm": 2.1, "refractive_index_at_589_nm_by_polarisation": {"across c": 2.15, "along c": 2.01}, "birefringence_at_long_wavelengths": 0.113, "birefringence_at_589_nm": 0.138, "abbe_number": null, "onset_of_direct_absorption_at_1_per_μm_eV": 2.86, "onset_above_band_gap_eV": 0.16, "onset_of_direct_absorption_at_10_per_μm_eV": 5.24, "direct_absorption_at_589_nm_per_μm": 0, "efficiency_of_an_ideal_solar_cell_0.5_μm_thick_by_direct_absorption_percent": 6.1}, "structure": {"cell": {"a": 8.238, "c": 21.785}, "sites": [["K", "3a", 0, 0, 0], ["K", "9e", 0.5, 0, 0], ["Ce", "9d", 0.5, 0, 0.5], ["Sc", "3b", 0, 0, 0.5], ["S", "6c", 0, 0, 0.2378], ["S", "18h", 0.1567, 0.8433, 0.5678]], "relaxed_in": "r²SCAN+rVV10", "starting_structure": "a calculated one from the Alexandria database"}, "ground_state": {"method": "r²SCAN+rVV10", "program": "dft", "energy_above_hull_meV_per_atom": 25, "magnetic_order": "ferrimagnetic", "kind_of_order_is_decided_in_this_method": false}, "notes_on_the_results": {"notes": ["Every transition is moved up by 2.17 eV, which makes the least direct gap 2.71 eV, as in HSE06. That is also its band gap, to within 0.02 eV. The calculated cell is nearly 4 copies of a smaller one, whose bands it folds together, so the least direct gap here may be an indirect gap of that smaller cell.", "The transition across r²SCAN+rVV10's least direct gap, at Γ in this cell's folded zone, is weak: its Kane energy 2|p|²/m is 0.02 eV, as a mean over polarisations (0.03 across c and 0.00 along c). The first transition at that point whose mean Kane energy is 1 eV or more lies 2.41 eV higher.", "Some polarisation reaches 1 per μm at 2.76 eV, and at 3.01 eV all of them do, a spread of 0.25 eV. By axis, it is first reached at 2.82 eV across c and 3.00 eV along c.", "Up to 10 eV, the mean ε₂, smoothed by 0.1 eV, has peaks of 0.42 at 3.1 eV, 5.3 at 6.0 eV, 4.5 at 7.6 eV and 7.0 at 9.3 eV.", "The mean index rises by 0.0598 from 656 to 486 nm, for an Abbe number of 18.5, which doesn't count, since the crystal absorbs at or near those wavelengths.", "Sunlight (AM1.5G) offers 4.0 mA/cm² above the band gap of 2.70 eV, of which a film 500 nm thick on a mirror, with no reflection at its front, absorbs 2.7. With only the radiative loss of a perfect absorber with that gap, a film's efficiency would be 6.1%. That is as uncertain as the absorption near the edge.", "The shift exceeds the gap that it corrects, so the strength of the absorption near the edge is uncertain. Where that absorption is strong, the index is uncertain too, even at long wavelengths. In a magnet one shift for all transitions is crude, and those within an ion's own shell, which colour many such crystals, are missing. r²SCAN+rVV10 misplaces the f levels of Ce, so the transitions from or to them are unreliable.", "The order of its spins splits polarisations that the given structure makes alike, so the spread of the onsets is unsure, and the birefringence may owe something to that order.", "The remaining notes are on the crystal's structure and ground state.", "The magnetic order is undecided, since the lowest states are too close to rank with confidence.", "The magnetic order is in doubt, since the runs that ranked the orders may have filled the orbitals differently."]}, "run_times": {"this_property": ["HSE06 single point with band energies (16 atoms, 16 k-points, bands at 4 k-points, spin-polarised): 3.7 min on 16 vCPUs (AMD EPYC).", "r²SCAN+rVV10 single point with independent-particle optics, 2 runs (16 atoms, 128 k-points, spin-polarised): 4.9 min (1 k-point for the optics, 66 empty bands) and 29 min (118 empty bands, k·p interpolation between the k-points) on 16 vCPUs (Intel Xeon).", "Together these used 10 vCPU-hours."]}}